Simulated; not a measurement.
{"material": "amorphous Lu₀.₉Hf₀.₁O₁.₅₅ on GaN", "family": "amorphous insulators on GaN and silicon carbide", "design": {"channel": "GaN", "host": "Lu", "guest": "Hf", "share": 0.1, "nitrogen": 0}, "what": "one periodic stack of amorphous Lu₀.₉Hf₀.₁O₁.₅₅ and GaN(0001), with two interfaces", "formula": "Ga120Hf4Lu36H18N120O71", "method": "Quenched from the melt with the learned potential PET-MAD, and partly relaxed in r²SCAN with the channel's inner planes held. The barriers use this stack's line-up, HSE06 edges for the channel, and dielectric-dependent PBE0 edges for the vibrating glass. The channel is two mirrored halves, whose backs are capped with hydrogen and face each other across a gap.", "check_against_measurements": {"summary": "Barriers for holes were compared with 18 photoemission values from three groups, mostly of simple oxides on GaN. A change of insulator within one group's values was 0.63 eV off, against 1.03 eV for predicting no change, but among the metal oxides alone it was hardly better than predicting no change. Barriers for electrons failed the same check (1.6 eV off, no better than no change), and oxynitrides, the interface's own dipole and the other properties are unchecked.", "properties": {"barrier for holes": {"bar": "missed, with an error in a change of 0.63 eV, where 0.5 was allowed and predicting no change gives 1.03", "least_change_taken_as_resolved": "0.65 eV"}}, "failed": {"barrier for electrons": "an error in a change of 1.63 eV, against a bar of 0.50 and 1.60 for predicting no change"}}, "known_limit": "Against 12 measured cases on GaN and SiC, ten of this method's conduction edges were within about 0.8 eV, as often high as low. MgO's was about 3 eV too low, and that of an oxide of Al and Ti 1.5 eV too high. So a change in the barrier for electrons between insulators was no better than predicting none.", "caveats": ["By our own rule, a cell is partly crystallised if its cations' strongest Bragg peak is over half a perfect crystal's. Glassy ones have 0.15 to 0.4 of it, and some lie between.", "The hybrid's gaps of these glasses can miss those of real films by about 2 eV either way. Silica's is 9.9 eV against a measured 8.9 (Afanas'ev and Stesmans, 2000), and MgO's barriers on GaN are 2.3 eV for holes and 0.1 for electrons, against a measured 1.2 and 2.8 (Supardan and colleagues, 2019)."], "quench_ps": 13.8, "partly_crystallised": false, "strongest_bragg_peak_of_the_cations": 0.242, "barriers_ev": {"electrons": 1.23, "holes": 1.432}, "r2scan_gap_at_one_k_point_ev": 2.09, "largest_force_left_ev_angstrom": 0.111, "structure_from_learned_potential": {"lattice_angstrom": [[9.567, 5.524, 0.0], [-9.567, 5.524, 0.0], [0.0, 0.0, 45.19]], "sites_fractional": [["Ga", 0.998, 0.4953, 0.6203], ["Ga", 0.1672, 0.8268, 0.6213], ["Ga", 0.9995, 0.9971, 0.6194], ["Ga", 0.1629, 0.3275, 0.6189], ["Ga", 0.3304, 0.6595, 0.6211], ["Ga", 0.3289, 0.1568, 0.6231], ["Ga", 0.4939, 0.4903, 0.6203], ["Ga", 0.6636, 0.8278, 0.62], ["Ga", 0.4957, 0.9934, 0.6216], ["Ga", 0.6598, 0.3251, 0.6211], ["Ga", 0.8326, 0.663, 0.6194], ["Ga", 0.8272, 0.1612, 0.6206], ["N", 0.1642, 0.66, 0.6064], ["N", 0.3308, 0.9936, 0.6071], ["N", 0.1658, 0.1619, 0.606], ["N", 0.3308, 0.4952, 0.606], ["N", 0.497, 0.8276, 0.6067], ["N", 0.4949, 0.3248, 0.6068], ["N", 0.6632, 0.6598, 0.6069], ["N", 0.83, 0.996, 0.6066], ["N", 0.6619, 0.1604, 0.6066], ["N", 0.8296, 0.4938, 0.6071], ["N", 0.0001, 0.8286, 0.6065], ["N", 0.9943, 0.3274, 0.6065], ["Ga", 0.1666, 0.6661, 0.5634], ["Ga", 0.3332, 0.9997, 0.5639], ["Ga", 0.1674, 0.1661, 0.5633], ["Ga", 0.3333, 0.4999, 0.5631], ["Ga", 0.4994, 0.8329, 0.5636], ["Ga", 0.499, 0.3317, 0.5637], ["Ga", 0.666, 0.6657, 0.5634], ["Ga", 0.833, 0.9999, 0.5633], ["Ga", 0.6659, 0.1658, 0.5635], ["Ga", 0.8328, 0.4988, 0.5635], ["Ga", 0.0007, 0.8329, 0.5633], ["Ga", 0.9991, 0.3325, 0.5633], ["N", 0.0, 0.5, 0.5492], ["N", 0.1667, 0.8333, 0.5492], ["N", 0.0, 0.0, 0.5492], ["N", 0.1667, 0.3333, 0.5492], ["N", 0.3333, 0.6667, 0.5492], ["N", 0.3333, 0.1667, 0.5492], ["N", 0.5, 0.5, 0.5492], ["N", 0.6667, 0.8333, 0.5492], ["N", 0.5, 0.0, 0.5492], ["N", 0.6667, 0.3333, 0.5492], ["N", 0.8333, 0.6667, 0.5492], ["N", 0.8333, 0.1667, 0.5492], ["Ga", 0.0, 0.5, 0.5059], ["Ga", 0.1667, 0.8333, 0.5059], ["Ga", 0.0, 0.0, 0.5059], ["Ga", 0.1667, 0.3333, 0.5059], ["Ga", 0.3333, 0.6667, 0.5059], ["Ga", 0.3333, 0.1667, 0.5059], ["Ga", 0.5, 0.5, 0.5059], ["Ga", 0.6667, 0.8333, 0.5059], ["Ga", 0.5, 0.0, 0.5059], ["Ga", 0.6667, 0.3333, 0.5059], ["Ga", 0.8333, 0.6667, 0.5059], ["Ga", 0.8333, 0.1667, 0.5059], ["N", 0.1667, 0.6667, 0.4918], ["N", 0.3333, 1.0, 0.4918], ["N", 0.1667, 0.1667, 0.4918], ["N", 0.3333, 0.5, 0.4918], ["N", 0.5, 0.8333, 0.4918], ["N", 0.5, 0.3333, 0.4918], ["N", 0.6667, 0.6667, 0.4918], ["N", 0.8333, 1.0, 0.4918], ["N", 0.6667, 0.1667, 0.4918], ["N", 0.8333, 0.5, 0.4918], ["N", 0.0, 0.8333, 0.4918], ["N", 1.0, 0.3333, 0.4918], ["Ga", 0.1667, 0.6667, 0.4485], ["Ga", 0.3333, 1.0, 0.4485], ["Ga", 0.1667, 0.1667, 0.4485], ["Ga", 0.3333, 0.5, 0.4485], ["Ga", 0.5, 0.8333, 0.4485], ["Ga", 0.5, 0.3333, 0.4485], ["Ga", 0.6667, 0.6667, 0.4485], ["Ga", 0.8333, 1.0, 0.4485], ["Ga", 0.6667, 0.1667, 0.4485], ["Ga", 0.8333, 0.5, 0.4485], ["Ga", 0.0, 0.8333, 0.4485], ["Ga", 1.0, 0.3333, 0.4485], ["N", 0.0, 0.5, 0.4343], ["N", 0.1667, 0.8333, 0.4343], ["N", 0.0, 0.0, 0.4343], ["N", 0.1667, 0.3333, 0.4343], ["N", 0.3333, 0.6667, 0.4343], ["N", 0.3333, 0.1667, 0.4343], ["N", 0.5, 0.5, 0.4343], ["N", 0.6667, 0.8333, 0.4343], ["N", 0.5, 0.0, 0.4343], ["N", 0.6667, 0.3333, 0.4343], ["N", 0.8333, 0.6667, 0.4343], ["N", 0.8333, 0.1667, 0.4343], ["Ga", 0.0, 0.5, 0.391], ["Ga", 0.1667, 0.8333, 0.391], ["Ga", 0.0, 0.0, 0.391], ["Ga", 0.1667, 0.3333, 0.391], ["Ga", 0.3333, 0.6667, 0.391], ["Ga", 0.3333, 0.1667, 0.391], ["Ga", 0.5, 0.5, 0.391], ["Ga", 0.6667, 0.8333, 0.391], ["Ga", 0.5, 0.0, 0.391], ["Ga", 0.6667, 0.3333, 0.391], ["Ga", 0.8333, 0.6667, 0.391], ["Ga", 0.8333, 0.1667, 0.391], ["N", 0.1667, 0.6667, 0.3768], ["N", 0.3333, 1.0, 0.3768], ["N", 0.1667, 0.1667, 0.3768], ["N", 0.3333, 0.5, 0.3768], ["N", 0.5, 0.8333, 0.3768], ["N", 0.5, 0.3333, 0.3768], ["N", 0.6667, 0.6667, 0.3768], ["N", 0.8333, 1.0, 0.3768], ["N", 0.6667, 0.1667, 0.3768], ["N", 0.8333, 0.5, 0.3768], ["N", 0.0, 0.8333, 0.3768], ["N", 1.0, 0.3333, 0.3768], ["H", 0.3333, 1.0, 0.3543], ["H", 0.1667, 0.1667, 0.3543], ["H", 0.3333, 0.5, 0.3543], ["H", 0.5, 0.8333, 0.3543], ["H", 0.6667, 0.6667, 0.3543], ["H", 0.6667, 0.1667, 0.3543], ["H", 0.8333, 0.5, 0.3543], ["H", 0.0, 0.8333, 0.3543], ["H", 1.0, 0.3333, 0.3543], ["Ga", 0.9971, 0.5046, 0.999], ["Ga", 0.1582, 0.8333, 0.9976], ["Ga", 0.0039, 0.0083, 0.0017], ["Ga", 0.1679, 0.3431, 0.0006], ["Ga", 0.3296, 0.6725, 0.0004], ["Ga", 0.3318, 0.1762, 0.9987], ["Ga", 0.4996, 0.5136, 0.9978], ["Ga", 0.6687, 0.8429, 0.0013], ["Ga", 0.4927, 0.0022, 0.9992], ["Ga", 0.6677, 0.3379, 0.9997], ["Ga", 0.8304, 0.6741, 0.0008], ["Ga", 0.8332, 0.1707, 0.0092], ["N", 0.1624, 0.6706, 0.014], ["N", 0.3267, 0.0043, 0.0129], ["N", 0.1685, 0.1765, 0.0148], ["N", 0.3342, 0.5078, 0.0145], ["N", 0.4989, 0.8399, 0.0141], ["N", 0.5009, 0.3428, 0.0124], ["N", 0.6644, 0.6738, 0.0146], ["N", 0.8354, 0.0054, 0.0161], ["N", 0.6634, 0.1681, 0.0144], ["N", 0.8317, 0.5053, 0.0139], ["N", 0.9986, 0.8389, 0.0148], ["N", 0.9986, 0.3397, 0.015], ["Ga", 0.1663, 0.6678, 0.0571], ["Ga", 0.3314, 0.0001, 0.0565], ["Ga", 0.1677, 0.1681, 0.0576], ["Ga", 0.3346, 0.5014, 0.0574], ["Ga", 0.4996, 0.834, 0.0573], ["Ga", 0.4996, 0.3349, 0.0564], ["Ga", 0.6659, 0.6666, 0.0575], ["Ga", 0.8336, 0.9985, 0.0592], ["Ga", 0.6638, 0.1666, 0.0584], ["Ga", 0.8335, 0.5009, 0.0572], ["Ga", 0.0006, 0.8335, 0.0575], ["Ga", 0.0024, 0.3365, 0.0586], ["N", 0.0, 0.5, 0.0716], ["N", 0.1667, 0.8333, 0.0716], ["N", 0.0, 0.0, 0.0716], ["N", 0.1667, 0.3333, 0.0716], ["N", 0.3333, 0.6667, 0.0716], ["N", 0.3333, 0.1667, 0.0716], ["N", 0.5, 0.5, 0.0716], ["N", 0.6667, 0.8333, 0.0716], ["N", 0.5, 0.0, 0.0716], ["N", 0.6667, 0.3333, 0.0716], ["N", 0.8333, 0.6667, 0.0716], ["N", 0.8333, 0.1667, 0.0716], ["Ga", 0.0, 0.5, 0.1149], ["Ga", 0.1667, 0.8333, 0.1149], ["Ga", 0.0, 0.0, 0.1149], ["Ga", 0.1667, 0.3333, 0.1149], ["Ga", 0.3333, 0.6667, 0.1149], ["Ga", 0.3333, 0.1667, 0.1149], ["Ga", 0.5, 0.5, 0.1149], ["Ga", 0.6667, 0.8333, 0.1149], ["Ga", 0.5, 0.0, 0.1149], ["Ga", 0.6667, 0.3333, 0.1149], ["Ga", 0.8333, 0.6667, 0.1149], ["Ga", 0.8333, 0.1667, 0.1149], ["N", 0.1667, 0.6667, 0.1291], ["N", 0.3333, 1.0, 0.1291], ["N", 0.1667, 0.1667, 0.1291], ["N", 0.3333, 0.5, 0.1291], ["N", 0.5, 0.8333, 0.1291], ["N", 0.5, 0.3333, 0.1291], ["N", 0.6667, 0.6667, 0.1291], ["N", 0.8333, 1.0, 0.1291], ["N", 0.6667, 0.1667, 0.1291], ["N", 0.8333, 0.5, 0.1291], ["N", 0.0, 0.8333, 0.1291], ["N", 1.0, 0.3333, 0.1291], ["Ga", 0.1667, 0.6667, 0.1724], ["Ga", 0.3333, 1.0, 0.1724], ["Ga", 0.1667, 0.1667, 0.1724], ["Ga", 0.3333, 0.5, 0.1724], ["Ga", 0.5, 0.8333, 0.1724], ["Ga", 0.5, 0.3333, 0.1724], ["Ga", 0.6667, 0.6667, 0.1724], ["Ga", 0.8333, 1.0, 0.1724], ["Ga", 0.6667, 0.1667, 0.1724], ["Ga", 0.8333, 0.5, 0.1724], ["Ga", 0.0, 0.8333, 0.1724], ["Ga", 1.0, 0.3333, 0.1724], ["N", 0.0, 0.5, 0.1866], ["N", 0.1667, 0.8333, 0.1866], ["N", 0.0, 0.0, 0.1866], ["N", 0.1667, 0.3333, 0.1866], ["N", 0.3333, 0.6667, 0.1866], ["N", 0.3333, 0.1667, 0.1866], ["N", 0.5, 0.5, 0.1866], ["N", 0.6667, 0.8333, 0.1866], ["N", 0.5, 0.0, 0.1866], ["N", 0.6667, 0.3333, 0.1866], ["N", 0.8333, 0.6667, 0.1866], ["N", 0.8333, 0.1667, 0.1866], ["Ga", 0.0, 0.5, 0.2299], ["Ga", 0.1667, 0.8333, 0.2299], ["Ga", 0.0, 0.0, 0.2299], ["Ga", 0.1667, 0.3333, 0.2299], ["Ga", 0.3333, 0.6667, 0.2299], ["Ga", 0.3333, 0.1667, 0.2299], ["Ga", 0.5, 0.5, 0.2299], ["Ga", 0.6667, 0.8333, 0.2299], ["Ga", 0.5, 0.0, 0.2299], ["Ga", 0.6667, 0.3333, 0.2299], ["Ga", 0.8333, 0.6667, 0.2299], ["Ga", 0.8333, 0.1667, 0.2299], ["N", 0.1667, 0.6667, 0.2441], ["N", 0.3333, 1.0, 0.2441], ["N", 0.1667, 0.1667, 0.2441], ["N", 0.3333, 0.5, 0.2441], ["N", 0.5, 0.8333, 0.2441], ["N", 0.5, 0.3333, 0.2441], ["N", 0.6667, 0.6667, 0.2441], ["N", 0.8333, 1.0, 0.2441], ["N", 0.6667, 0.1667, 0.2441], ["N", 0.8333, 0.5, 0.2441], ["N", 0.0, 0.8333, 0.2441], ["N", 1.0, 0.3333, 0.2441], ["H", 0.3333, 1.0, 0.2666], ["H", 0.1667, 0.1667, 0.2666], ["H", 0.3333, 0.5, 0.2666], ["H", 0.5, 0.8333, 0.2666], ["H", 0.6667, 0.6667, 0.2666], ["H", 0.6667, 0.1667, 0.2666], ["H", 0.8333, 0.5, 0.2666], ["H", 0.0, 0.8333, 0.2666], ["H", 1.0, 0.3333, 0.2666], ["O", 0.5382, 0.6096, 0.841], ["Lu", 0.5125, 0.7342, 0.936], ["O", 0.9467, 0.272, 0.7766], ["O", 0.842, 0.7554, 0.7789], ["Lu", 0.6526, 0.5653, 0.8067], ["Lu", 0.7322, 0.3155, 0.8496], ["O", 0.5037, 0.9894, 0.6623], ["O", 0.0039, 0.0297, 0.9618], ["Lu", 0.0037, 0.3217, 0.6873], ["Lu", 0.0959, 0.2546, 0.7502], ["O", 0.1691, 0.362, 0.8369], ["O", 0.3319, 0.7727, 0.7211], ["Lu", 0.1683, 0.6491, 0.6898], ["O", 0.8218, 0.3237, 0.7149], ["Lu", 0.4853, 0.7716, 0.8107], ["O", 0.9606, 0.4344, 0.8448], ["O", 0.5318, 0.682, 0.7167], ["Hf", 0.369, 0.1664, 0.8757], ["Lu", 0.298, 0.9976, 0.9346], ["O", 0.9909, 0.6584, 0.7119], ["O", 0.328, 0.6616, 0.6617], ["O", 0.6629, 0.3167, 0.662], ["O", 0.034, 0.8315, 0.8379], ["Lu", 0.0102, 0.8363, 0.6843], ["O", 0.4465, 0.9465, 0.7963], ["O", 0.3182, 0.1498, 0.6632], ["Lu", 0.6425, 0.1522, 0.9297], ["O", 0.6815, 0.7839, 0.9], ["O", 0.1004, 0.8185, 0.762], ["O", 0.149, 0.3611, 0.9001], ["O", 0.2127, 0.1409, 0.8486], ["Lu", 0.5308, 0.3906, 0.7502], ["O", 0.6662, 0.9865, 0.7136], ["Lu", 0.5367, 0.3803, 0.9352], ["O", 0.1937, 0.0843, 0.9053], ["O", 0.1356, 0.8253, 0.9569], ["Lu", 0.3016, 0.8473, 0.7614], ["O", 0.558, 0.2072, 0.7558], ["O", 0.6831, 0.9035, 0.7868], ["O", 0.8295, 0.694, 0.9606], ["Lu", 0.3358, 0.4975, 0.8668], ["O", 0.3343, 0.3451, 0.73], ["Hf", 0.9121, 0.6446, 0.7538], ["O", 0.7714, 0.1917, 0.8844], ["Lu", 0.3812, 0.8187, 0.8753], ["O", 0.1576, 0.3272, 0.6593], ["Lu", 0.0325, 0.9734, 0.8716], ["Lu", 0.3108, 0.31, 0.6827], ["Lu", 0.9876, 0.6446, 0.8608], ["O", 0.6916, 0.8742, 0.9611], ["O", 0.9224, 0.0499, 0.9041], ["O", 0.7636, 0.5307, 0.8457], ["Lu", 0.9328, 0.6215, 0.9321], ["O", 0.5082, 0.5411, 0.9565], ["O", 0.9956, 0.4889, 0.6622], ["Hf", 0.7214, 0.9753, 0.8811], ["O", 0.836, 0.6636, 0.6613], ["O", 0.3616, 0.644, 0.9006], ["Lu", 0.1697, 0.5278, 0.9314], ["O", 0.4947, 0.1883, 0.9116], ["O", 0.2924, 0.6594, 0.8405], ["O", 0.7294, 0.4894, 0.9096], ["O", 0.5074, 0.1923, 0.8441], ["O", 0.329, 0.6805, 0.96], ["Lu", 0.0584, 0.9211, 0.7957], ["Lu", 0.8362, 0.0914, 0.8035], ["O", 0.8185, 0.1582, 0.6627], ["Lu", 0.7968, 0.326, 0.7637], ["O", 0.0042, 0.1548, 0.711], ["O", 0.8886, 0.0603, 0.8478], ["O", 0.2387, 0.4098, 0.7802], ["O", 0.324, 0.1926, 0.9574], ["O", 0.9878, 0.5375, 0.7742], ["Lu", 0.6474, 0.1506, 0.6898], ["O", 0.9871, 0.9822, 0.6597], ["Hf", 0.4882, 0.1443, 0.7986], ["O", 0.1582, 0.8046, 0.6621], ["Lu", 0.1294, 0.4969, 0.8046], ["O", 0.3052, 0.6749, 0.7794], ["O", 0.4501, 0.3934, 0.8878], ["Lu", 0.8192, 0.4826, 0.6865], ["O", 0.9953, 0.5025, 0.9585], ["Lu", 0.6986, 0.7964, 0.7501], ["O", 0.6685, 0.3197, 0.9594], ["O", 0.5752, 0.902, 0.8498], ["Lu", 0.347, 0.5643, 0.7443], ["Lu", 0.1312, 0.1976, 0.9334], ["O", 0.7344, 0.48, 0.7739], ["O", 0.6618, 0.819, 0.6614], ["Lu", 0.8521, 0.8669, 0.9355], ["Lu", 0.6724, 0.5983, 0.8796], ["O", 0.2824, 0.0718, 0.7917], ["O", 0.542, 0.6053, 0.7716], ["O", 0.6934, 0.5196, 0.7181], ["O", 0.4808, 0.016, 0.959], ["Lu", 0.6497, 0.6403, 0.6855], ["O", 0.5625, 0.9412, 0.9087], ["O", 0.1601, 0.363, 0.9609], ["O", 0.308, 0.956, 0.8848], ["O", 0.4857, 0.4782, 0.6615], ["Lu", 0.2556, 0.2559, 0.8081], ["Lu", 0.9967, 0.2777, 0.8677], ["O", 0.7123, 0.2131, 0.808], ["O", 0.92, 0.7651, 0.8946], ["O", 0.0426, 0.1021, 0.7873], ["O", 0.8382, 0.8237, 0.7129], ["Lu", 0.8361, 0.9931, 0.6875], ["Lu", 0.4927, 0.8212, 0.6879], ["O", 0.479, 0.3466, 0.7986], ["O", 0.1517, 0.4615, 0.7192], ["O", 0.0784, 0.6174, 0.8999]]}, "structure_after_r2scan": {"lattice_angstrom": [[9.567, 5.524, 0.0], [-9.567, 5.524, 0.0], [0.0, 0.0, 45.19]], "sites_fractional": [["Ga", 0.0005, 0.4989, 0.6209], ["Ga", 0.1678, 0.8291, 0.6212], ["Ga", 0.0003, 0.9989, 0.6192], ["Ga", 0.1644, 0.3321, 0.6177], ["Ga", 0.3343, 0.6645, 0.6215], ["Ga", 0.3295, 0.1589, 0.6224], ["Ga", 0.4915, 0.4904, 0.6206], ["Ga", 0.6655, 0.832, 0.6208], ["Ga", 0.4973, 0.9956, 0.621], ["Ga", 0.663, 0.3311, 0.6206], ["Ga", 0.8343, 0.6664, 0.6199], ["Ga", 0.8313, 0.1655, 0.6202], ["N", 0.1669, 0.6629, 0.6067], ["N", 0.3317, 0.9955, 0.6068], ["N", 0.1665, 0.1645, 0.6058], ["N", 0.333, 0.5, 0.6057], ["N", 0.5002, 0.831, 0.6065], ["N", 0.4959, 0.3273, 0.6067], ["N", 0.6634, 0.6619, 0.6078], ["N", 0.8312, 0.9986, 0.6065], ["N", 0.6644, 0.1648, 0.6067], ["N", 0.8329, 0.4986, 0.607], ["N", 0.0009, 0.8307, 0.6062], ["N", 0.9956, 0.3318, 0.6059], ["Ga", 0.167, 0.6663, 0.5637], ["Ga", 0.3332, 0.9997, 0.5638], ["Ga", 0.1673, 0.1663, 0.5632], ["Ga", 0.3339, 0.501, 0.5631], ["Ga", 0.4998, 0.8331, 0.5637], ["Ga", 0.4991, 0.3321, 0.5637], ["Ga", 0.6659, 0.666, 0.5639], ["Ga", 0.8329, 0.9999, 0.5634], ["Ga", 0.6661, 0.1663, 0.5637], ["Ga", 0.8335, 0.4997, 0.5637], ["Ga", 0.0007, 0.833, 0.5633], ["Ga", 0.999, 0.3333, 0.5631], ["N", 0.0, 0.5, 0.5492], ["N", 0.1667, 0.8333, 0.5492], ["N", 0.0, 0.0, 0.5492], ["N", 0.1667, 0.3333, 0.5492], ["N", 0.3333, 0.6667, 0.5492], ["N", 0.3333, 0.1667, 0.5492], ["N", 0.5, 0.5, 0.5492], ["N", 0.6667, 0.8333, 0.5492], ["N", 0.5, 0.0, 0.5492], ["N", 0.6667, 0.3333, 0.5492], ["N", 0.8333, 0.6667, 0.5492], ["N", 0.8333, 0.1667, 0.5492], ["Ga", 0.0, 0.5, 0.5059], ["Ga", 0.1667, 0.8333, 0.5059], ["Ga", 0.0, 0.0, 0.5059], ["Ga", 0.1667, 0.3333, 0.5059], ["Ga", 0.3333, 0.6667, 0.5059], ["Ga", 0.3333, 0.1667, 0.5059], ["Ga", 0.5, 0.5, 0.5059], ["Ga", 0.6667, 0.8333, 0.5059], ["Ga", 0.5, 0.0, 0.5059], ["Ga", 0.6667, 0.3333, 0.5059], ["Ga", 0.8333, 0.6667, 0.5059], ["Ga", 0.8333, 0.1667, 0.5059], ["N", 0.1667, 0.6667, 0.4918], ["N", 0.3333, 1.0, 0.4918], ["N", 0.1667, 0.1667, 0.4918], ["N", 0.3333, 0.5, 0.4918], ["N", 0.5, 0.8333, 0.4918], ["N", 0.5, 0.3333, 0.4918], ["N", 0.6667, 0.6667, 0.4918], ["N", 0.8333, 1.0, 0.4918], ["N", 0.6667, 0.1667, 0.4918], ["N", 0.8333, 0.5, 0.4918], ["N", 0.0, 0.8333, 0.4918], ["N", 1.0, 0.3333, 0.4918], ["Ga", 0.1667, 0.6667, 0.4485], ["Ga", 0.3333, 1.0, 0.4485], ["Ga", 0.1667, 0.1667, 0.4485], ["Ga", 0.3333, 0.5, 0.4485], ["Ga", 0.5, 0.8333, 0.4485], ["Ga", 0.5, 0.3333, 0.4485], ["Ga", 0.6667, 0.6667, 0.4485], ["Ga", 0.8333, 1.0, 0.4485], ["Ga", 0.6667, 0.1667, 0.4485], ["Ga", 0.8333, 0.5, 0.4485], ["Ga", 0.0, 0.8333, 0.4485], ["Ga", 1.0, 0.3333, 0.4485], ["N", 0.0, 0.5, 0.4343], ["N", 0.1667, 0.8333, 0.4343], ["N", 0.0, 0.0, 0.4343], ["N", 0.1667, 0.3333, 0.4343], ["N", 0.3333, 0.6667, 0.4343], ["N", 0.3333, 0.1667, 0.4343], ["N", 0.5, 0.5, 0.4343], ["N", 0.6667, 0.8333, 0.4343], ["N", 0.5, 0.0, 0.4343], ["N", 0.6667, 0.3333, 0.4343], ["N", 0.8333, 0.6667, 0.4343], ["N", 0.8333, 0.1667, 0.4343], ["Ga", 0.0, 0.5, 0.391], ["Ga", 0.1667, 0.8333, 0.391], ["Ga", 0.0, 0.0, 0.391], ["Ga", 0.1667, 0.3333, 0.391], ["Ga", 0.3333, 0.6667, 0.391], ["Ga", 0.3333, 0.1667, 0.391], ["Ga", 0.5, 0.5, 0.391], ["Ga", 0.6667, 0.8333, 0.391], ["Ga", 0.5, 0.0, 0.391], ["Ga", 0.6667, 0.3333, 0.391], ["Ga", 0.8333, 0.6667, 0.391], ["Ga", 0.8333, 0.1667, 0.391], ["N", 0.1667, 0.6667, 0.3768], ["N", 0.3333, 1.0, 0.3768], ["N", 0.1667, 0.1667, 0.3768], ["N", 0.3333, 0.5, 0.3768], ["N", 0.5, 0.8333, 0.3768], ["N", 0.5, 0.3333, 0.3768], ["N", 0.6667, 0.6667, 0.3768], ["N", 0.8333, 1.0, 0.3768], ["N", 0.6667, 0.1667, 0.3768], ["N", 0.8333, 0.5, 0.3768], ["N", 0.0, 0.8333, 0.3768], ["N", 1.0, 0.3333, 0.3768], ["H", 0.3333, 1.0, 0.3543], ["H", 0.1667, 0.1667, 0.3543], ["H", 0.3333, 0.5, 0.3543], ["H", 0.5, 0.8333, 0.3543], ["H", 0.6667, 0.6667, 0.3543], ["H", 0.6667, 0.1667, 0.3543], ["H", 0.8333, 0.5, 0.3543], ["H", 0.0, 0.8333, 0.3543], ["H", 1.0, 0.3333, 0.3543], ["Ga", 0.0013, 0.5013, 0.9993], ["Ga", 0.1605, 0.8301, 0.9976], ["Ga", 0.0069, 0.0053, 0.002], ["Ga", 0.1703, 0.3389, 0.0005], ["Ga", 0.3333, 0.6695, 0.0002], ["Ga", 0.3349, 0.172, 0.9985], ["Ga", 0.5024, 0.5086, 0.9977], ["Ga", 0.6724, 0.8398, 0.0013], ["Ga", 0.4964, 0.9987, 0.9992], ["Ga", 0.6707, 0.3337, 0.9998], ["Ga", 0.833, 0.67, 0.0011], ["Ga", 0.8358, 0.1687, 0.0092], ["N", 0.1664, 0.6686, 0.014], ["N", 0.3299, 0.001, 0.0127], ["N", 0.1721, 0.1735, 0.0148], ["N", 0.3368, 0.5044, 0.0143], ["N", 0.5025, 0.8367, 0.0141], ["N", 0.5037, 0.3391, 0.0125], ["N", 0.6667, 0.6703, 0.0146], ["N", 0.8386, 0.0035, 0.016], ["N", 0.6654, 0.1646, 0.0148], ["N", 0.8349, 0.5016, 0.014], ["N", 0.001, 0.8357, 0.0149], ["N", 0.002, 0.3368, 0.0152], ["Ga", 0.1669, 0.6677, 0.057], ["Ga", 0.3317, 0.9998, 0.0564], ["Ga", 0.1683, 0.168, 0.0575], ["Ga", 0.3349, 0.5011, 0.0571], ["Ga", 0.4999, 0.8336, 0.0572], ["Ga", 0.4999, 0.3346, 0.0563], ["Ga", 0.6661, 0.6661, 0.0574], ["Ga", 0.8339, 0.9983, 0.059], ["Ga", 0.664, 0.1661, 0.0584], ["Ga", 0.8338, 0.5004, 0.0571], ["Ga", 0.0008, 0.8332, 0.0575], ["Ga", 0.0028, 0.3363, 0.0586], ["N", 0.0, 0.5, 0.0716], ["N", 0.1667, 0.8333, 0.0716], ["N", 0.0, 0.0, 0.0716], ["N", 0.1667, 0.3333, 0.0716], ["N", 0.3333, 0.6667, 0.0716], ["N", 0.3333, 0.1667, 0.0716], ["N", 0.5, 0.5, 0.0716], ["N", 0.6667, 0.8333, 0.0716], ["N", 0.5, 0.0, 0.0716], ["N", 0.6667, 0.3333, 0.0716], ["N", 0.8333, 0.6667, 0.0716], ["N", 0.8333, 0.1667, 0.0716], ["Ga", 0.0, 0.5, 0.1149], ["Ga", 0.1667, 0.8333, 0.1149], ["Ga", 0.0, 0.0, 0.1149], ["Ga", 0.1667, 0.3333, 0.1149], ["Ga", 0.3333, 0.6667, 0.1149], ["Ga", 0.3333, 0.1667, 0.1149], ["Ga", 0.5, 0.5, 0.1149], ["Ga", 0.6667, 0.8333, 0.1149], ["Ga", 0.5, 0.0, 0.1149], ["Ga", 0.6667, 0.3333, 0.1149], ["Ga", 0.8333, 0.6667, 0.1149], ["Ga", 0.8333, 0.1667, 0.1149], ["N", 0.1667, 0.6667, 0.1291], ["N", 0.3333, 1.0, 0.1291], ["N", 0.1667, 0.1667, 0.1291], ["N", 0.3333, 0.5, 0.1291], ["N", 0.5, 0.8333, 0.1291], ["N", 0.5, 0.3333, 0.1291], ["N", 0.6667, 0.6667, 0.1291], ["N", 0.8333, 1.0, 0.1291], ["N", 0.6667, 0.1667, 0.1291], ["N", 0.8333, 0.5, 0.1291], ["N", 0.0, 0.8333, 0.1291], ["N", 1.0, 0.3333, 0.1291], ["Ga", 0.1667, 0.6667, 0.1724], ["Ga", 0.3333, 1.0, 0.1724], ["Ga", 0.1667, 0.1667, 0.1724], ["Ga", 0.3333, 0.5, 0.1724], ["Ga", 0.5, 0.8333, 0.1724], ["Ga", 0.5, 0.3333, 0.1724], ["Ga", 0.6667, 0.6667, 0.1724], ["Ga", 0.8333, 1.0, 0.1724], ["Ga", 0.6667, 0.1667, 0.1724], ["Ga", 0.8333, 0.5, 0.1724], ["Ga", 0.0, 0.8333, 0.1724], ["Ga", 1.0, 0.3333, 0.1724], ["N", 0.0, 0.5, 0.1866], ["N", 0.1667, 0.8333, 0.1866], ["N", 0.0, 0.0, 0.1866], ["N", 0.1667, 0.3333, 0.1866], ["N", 0.3333, 0.6667, 0.1866], ["N", 0.3333, 0.1667, 0.1866], ["N", 0.5, 0.5, 0.1866], ["N", 0.6667, 0.8333, 0.1866], ["N", 0.5, 0.0, 0.1866], ["N", 0.6667, 0.3333, 0.1866], ["N", 0.8333, 0.6667, 0.1866], ["N", 0.8333, 0.1667, 0.1866], ["Ga", 0.0, 0.5, 0.2299], ["Ga", 0.1667, 0.8333, 0.2299], ["Ga", 0.0, 0.0, 0.2299], ["Ga", 0.1667, 0.3333, 0.2299], ["Ga", 0.3333, 0.6667, 0.2299], ["Ga", 0.3333, 0.1667, 0.2299], ["Ga", 0.5, 0.5, 0.2299], ["Ga", 0.6667, 0.8333, 0.2299], ["Ga", 0.5, 0.0, 0.2299], ["Ga", 0.6667, 0.3333, 0.2299], ["Ga", 0.8333, 0.6667, 0.2299], ["Ga", 0.8333, 0.1667, 0.2299], ["N", 0.1667, 0.6667, 0.2441], ["N", 0.3333, 1.0, 0.2441], ["N", 0.1667, 0.1667, 0.2441], ["N", 0.3333, 0.5, 0.2441], ["N", 0.5, 0.8333, 0.2441], ["N", 0.5, 0.3333, 0.2441], ["N", 0.6667, 0.6667, 0.2441], ["N", 0.8333, 1.0, 0.2441], ["N", 0.6667, 0.1667, 0.2441], ["N", 0.8333, 0.5, 0.2441], ["N", 0.0, 0.8333, 0.2441], ["N", 1.0, 0.3333, 0.2441], ["H", 0.3333, 1.0, 0.2666], ["H", 0.1667, 0.1667, 0.2666], ["H", 0.3333, 0.5, 0.2666], ["H", 0.5, 0.8333, 0.2666], ["H", 0.6667, 0.6667, 0.2666], ["H", 0.6667, 0.1667, 0.2666], ["H", 0.8333, 0.5, 0.2666], ["H", 0.0, 0.8333, 0.2666], ["H", 1.0, 0.3333, 0.2666], ["O", 0.5568, 0.5891, 0.8407], ["Lu", 0.5236, 0.7238, 0.9361], ["O", 0.8957, 0.1534, 0.7622], ["O", 0.8683, 0.7167, 0.7792], ["Lu", 0.6612, 0.5254, 0.8067], ["Lu", 0.7543, 0.295, 0.8479], ["O", 0.5094, 0.9938, 0.6613], ["O", 0.0124, 0.0214, 0.962], ["Lu", 0.0152, 0.3343, 0.6879], ["Lu", 0.0944, 0.2021, 0.75], ["O", 0.1949, 0.3493, 0.8371], ["O", 0.3359, 0.8078, 0.7199], ["Lu", 0.1818, 0.6627, 0.69], ["O", 0.8308, 0.3325, 0.7139], ["Lu", 0.5079, 0.7456, 0.8112], ["O", 0.9852, 0.4214, 0.8447], ["O", 0.5373, 0.685, 0.7187], ["Hf", 0.3876, 0.1533, 0.8748], ["Lu", 0.3085, 0.9851, 0.934], ["O", 0.0, 0.6609, 0.7165], ["O", 0.3429, 0.6799, 0.6619], ["O", 0.6718, 0.3351, 0.6614], ["O", 0.0467, 0.8125, 0.8403], ["Lu", 0.0109, 0.8399, 0.685], ["O", 0.4847, 0.9283, 0.798], ["O", 0.3134, 0.148, 0.6624], ["Lu", 0.6546, 0.1406, 0.9299], ["O", 0.6944, 0.7717, 0.9004], ["O", 0.118, 0.7328, 0.7795], ["O", 0.1682, 0.3509, 0.9], ["O", 0.231, 0.1118, 0.846], ["Lu", 0.5413, 0.3655, 0.7486], ["O", 0.6767, 0.0111, 0.7117], ["Lu", 0.5442, 0.368, 0.9347], ["O", 0.2118, 0.077, 0.9042], ["O", 0.1413, 0.8184, 0.9568], ["Lu", 0.3257, 0.8377, 0.765], ["O", 0.5639, 0.1779, 0.756], ["O", 0.7035, 0.8492, 0.788], ["O", 0.8364, 0.6833, 0.961], ["Lu", 0.3553, 0.4866, 0.8678], ["O", 0.3408, 0.3238, 0.7308], ["Hf", 0.9427, 0.5975, 0.7591], ["O", 0.7913, 0.181, 0.8841], ["Lu", 0.4057, 0.8123, 0.8744], ["O", 0.1608, 0.3413, 0.6574], ["Lu", 0.0484, 0.9604, 0.8717], ["Lu", 0.29, 0.2956, 0.6832], ["Lu", 0.0031, 0.6256, 0.8615], ["O", 0.7021, 0.8671, 0.9611], ["O", 0.9406, 0.0403, 0.9043], ["O", 0.7806, 0.5091, 0.8463], ["Lu", 0.9427, 0.6116, 0.9328], ["O", 0.5145, 0.5299, 0.9564], ["O", 0.0007, 0.498, 0.6628], ["Hf", 0.7415, 0.9653, 0.8814], ["O", 0.8343, 0.667, 0.6621], ["O", 0.3751, 0.6355, 0.9007], ["Lu", 0.1805, 0.5157, 0.9314], ["O", 0.5075, 0.1751, 0.9115], ["O", 0.314, 0.6462, 0.8408], ["O", 0.7391, 0.48, 0.9111], ["O", 0.5284, 0.1731, 0.8442], ["O", 0.3387, 0.6718, 0.9598], ["Lu", 0.0759, 0.8856, 0.7977], ["Lu", 0.8354, 0.0475, 0.8024], ["O", 0.831, 0.1684, 0.662], ["Lu", 0.7944, 0.2702, 0.7601], ["O", 0.0486, 0.169, 0.7052], ["O", 0.9107, 0.0449, 0.848], ["O", 0.2177, 0.3718, 0.7788], ["O", 0.3323, 0.1819, 0.957], ["O", 0.9913, 0.4558, 0.7743], ["Lu", 0.6559, 0.1607, 0.6861], ["O", 0.9824, 0.9772, 0.659], ["Hf", 0.5037, 0.1189, 0.7987], ["O", 0.154, 0.8061, 0.6617], ["Lu", 0.1572, 0.494, 0.8058], ["O", 0.3353, 0.6553, 0.7787], ["O", 0.4632, 0.3767, 0.8871], ["Lu", 0.8256, 0.4939, 0.6879], ["O", 0.0054, 0.4929, 0.9591], ["Lu", 0.7162, 0.742, 0.7503], ["O", 0.6729, 0.3068, 0.9599], ["O", 0.6014, 0.8854, 0.8495], ["Lu", 0.3535, 0.5307, 0.7439], ["Lu", 0.1447, 0.1854, 0.9333], ["O", 0.7475, 0.4434, 0.7731], ["O", 0.6677, 0.827, 0.6625], ["Lu", 0.8627, 0.8563, 0.9359], ["Lu", 0.6944, 0.5899, 0.8795], ["O", 0.2985, 0.0175, 0.7873], ["O", 0.548, 0.5545, 0.7711], ["O", 0.6853, 0.5247, 0.7179], ["O", 0.4894, 0.0036, 0.9588], ["Lu", 0.6374, 0.6356, 0.6835], ["O", 0.58, 0.9329, 0.9084], ["O", 0.1637, 0.3487, 0.9606], ["O", 0.3237, 0.9413, 0.8849], ["O", 0.4726, 0.4717, 0.6617], ["Lu", 0.263, 0.2367, 0.8079], ["Lu", 0.0172, 0.2629, 0.8673], ["O", 0.7346, 0.1862, 0.8078], ["O", 0.9311, 0.7515, 0.8953], ["O", 0.0633, 0.0717, 0.7887], ["O", 0.8534, 0.8415, 0.7141], ["Lu", 0.844, 0.0022, 0.689], ["Lu", 0.5023, 0.8351, 0.6911], ["O", 0.4829, 0.3104, 0.7986], ["O", 0.1801, 0.4832, 0.7153], ["O", 0.0845, 0.5986, 0.9011]]}, "definitions": "The barrier for holes is the channel's valence edge less the insulator's, and that for electrons is the insulator's conduction edge less the channel's. By our own rule, the glass's valence edge passes over one filled level for every 20 anions, which in oxides usually puts it 0.2 to 0.7 eV under the highest, and with nitrogen can put it further. Its conduction edge passes over up to as many empty levels that are spread over fewer than ten atoms.", "run_times": ["r²SCAN and HSE06 on the channel's crystal (4 atoms): 11 s on 16 vCPUs (Intel Xeon).", "melt, quench and vibrations of the glass with PET-MAD, 6 runs (102 atoms): 1,011 to 1,503 s each on 4 vCPUs (Intel Xeon).", "r²SCAN relaxation of the glass in the DFT code, 6 runs (102 atoms): 425 to 1,458 s each on 16 vCPUs (Intel Xeon).", "levels of the glass in the DFT code, once with HSE06 and twice with dielectric-dependent PBE0, 6 runs (102 atoms): 861 to 1,681 s each on 16 vCPUs (Intel Xeon).", "melt and quench of the insulator on the channel with PET-MAD, 10 runs (279 atoms): 492 to 1,626 s each on 16 vCPUs (AMD EPYC, Intel Xeon).", "r²SCAN relaxation of the stack in the DFT code, 10 runs (369 atoms): 461 to 1,441 s each on 16 vCPUs (AMD EPYC, Intel Xeon)."]}